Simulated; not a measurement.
{"formula": "CaAg2Ga3", "space_group": "C2/m", "property": "orbital make-up of the electronic states", "method": {"name": "r²SCAN, with Löwdin's projections of the states", "program": "our DFT code", "known_error": "In our tests on 61 crystals, our DFT code and VASP agreed within 0.05 eV on a centre and 1 point on a share nine times in ten, but another choice of orbitals often changes a share by 10 to 60% of itself, and typically moves a centre by 0.1 eV, or by 0.3 for an early metal's d and 0.7 for a metal's p."}, "notes": ["Our DFT code projects the states on free atoms' orbitals, made orthogonal by Löwdin's method, and our own script averages over energy, so counts and shares are approximate.", "A shell's centre is the mean energy of the middle 80% of its filled states, over all its element's atoms, and its marks are the means around their 10% and 90% points. Its count includes its share of the bonds, so a formally empty shell has one too.", "Energies are from the Fermi level, and states are counted down to −12 eV, or −17 for Ga 4s and Ga 4p. A shell may have gaps between its marks, so its centre is a mean and needn't be a level. Weight in a distant band can pull a mark far out, and the centre too.", "Densities of states are of both spins, and are converged to about 5%, except beside narrow peaks and in dips. Those at the Fermi level are averaged over about 0.1 eV, so beside a steep edge they take in its tail.", "The rest of the states lies in shells that aren't named, such as most elements' outer s, or in no orbital, as between the atoms. Most metals' empty p shells aren't projected on, so their neighbours' counts and shares take in part of that weight.", "The empty d shell of Ca is projected on for the shares, and not for the counts.", "The d shell of Ca is wide enough to take in part of the neighbours' states, so its weight at the Fermi level can be too high."], "structure": {"cell": {"a": 16.785, "b": 4.338, "c": 6.8, "beta": 109.81}, "sites": [["Ca", "4i", 0.115, 0, 0.166], ["Ag", "4i", 0.2375, 0, 0.6682], ["Ag", "4i", 0.4807, 0, 0.1908], ["Ga", "4i", 0.0722, 0, 0.6505], ["Ga", "4i", 0.3073, 0, 0.0861], ["Ga", "4i", 0.3616, 0, 0.4991]], "relaxed_in": "r²SCAN", "starting_structure": "a calculated one from the Alexandria database"}, "values": {"filled_shells": {"Ag 4d": {"electrons_per_atom": 9.8, "centre_eV": -5.26, "lower_mark_eV": -6.1, "upper_mark_eV": -4.2}, "Ga 4s": {"electrons_per_atom": 1.3, "centre_eV": -6.15, "lower_mark_eV": -9.5, "upper_mark_eV": -1.6}, "Ga 4p": {"electrons_per_atom": 2.4, "centre_eV": -3.28, "lower_mark_eV": -7.7, "upper_mark_eV": -0.5}}, "states_at_the_fermi_level_per_eV_per_atom": 0.33, "mean_states_per_eV_per_atom_in_ranges_from_the_fermi_level": {"−1.5 to 0 eV": 0.37, "−0.3 to 0 eV": 0.36, "0 to 0.3 eV": 0.3, "0 to 1.5 eV": 0.31}, "shares_at_the_fermi_level_percent": {"Ga 4p": 53, "Ca 3d": 18, "Ga 4s": 10, "Ag 4d": 7, "the rest": 12}, "states_at_the_fermi_level_per_eV_per_atom_of_its_element": {"Ca 3d": 0.37, "Ag 4d": 0.068, "Ga 4s": 0.063, "Ga 4p": 0.35}}, "ground_state": {"method": "r²SCAN", "program": "our DFT code", "energy_above_hull_meV_per_atom": 115, "magnetic_order": "none"}, "notes_on_the_results": {"notes": ["Within 1.5 eV of the Fermi level the density of states, per eV and atom and averaged over about 0.1 eV, is highest (0.41) at −1.25 eV. Within 1.5 eV of the Fermi level it is lowest (0.28) at +1.00 eV."]}, "run_times": {"this_property": ["Our DFT code, r²SCAN single point with density of states, 2 runs (12 atoms, 486 k-points, 2,816-point k-mesh for the density of states): 53 to 57 s each on 16 vCPUs (AMD EPYC).", "Of these, the runs added for the analysis of the shells (methods run: r²SCAN) used 14 vCPU-minutes.", "Of these, the runs added for the analysis of the Fermi level (methods run: r²SCAN) used 15 vCPU-minutes.", "A calculation may also rest on runs that weren't added for it."]}}